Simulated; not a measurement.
{"formula": "Sr4SbAsI2", "space_group": "P2/m", "property": "orbital make-up of the electronic states", "method": {"name": "r²SCAN+rVV10, with Löwdin's projections of the states", "program": "our DFT code", "known_error": "In our tests on 61 crystals, our DFT code and VASP agreed within 0.05 eV on a centre and 1 point on a share nine times in ten, but another choice of orbitals often changes a share by 10 to 60% of itself, and typically moves a centre by 0.1 eV, or by 0.3 for an early metal's d and 0.7 for a metal's p."}, "notes": ["Our DFT code projects the states on free atoms' orbitals, made orthogonal by Löwdin's method, and our own script averages over energy, so counts and shares are approximate.", "A shell's centre is the mean energy of the middle 80% of its filled states, over all its element's atoms, and its marks are the means around their 10% and 90% points. Its count includes its share of the bonds, so a formally empty shell has one too.", "Energies are from the valence-band top, and states are counted down to −17 eV. A shell may have gaps between its marks, so its centre is a mean and needn't be a level. Weight in a distant band can pull a mark far out, and the centre too.", "The shares of the highest filled and the lowest empty state are means over any states that are degenerate with them. Those within 0.3 eV can differ, since a flatter band nearby can outweigh that state.", "The rest of the states lies in shells that aren't named, such as most elements' outer s, or in no orbital, as between the atoms. Most metals' empty p shells aren't projected on, so their neighbours' counts and shares take in part of that weight.", "The empty d shell of Sr is projected on for the shares, and not for the counts.", "The d shell of Sr is wide enough to take in part of the neighbours' states, so its weight in the filled states can be too high.", "These states are calculated without spin–orbit coupling, which would split I 5p and Sb 5p.", "The remaining notes are on the crystal's structure and ground state.", "The gap in r²SCAN+rVV10 is typically 20 to 30% too narrow, by our tests."], "structure": {"cell": {"a": 8.167, "b": 4.705, "c": 8.244, "beta": 109.28}, "sites": [["Sr", "2m", 0.2744, 0, 0.796], ["Sr", "2n", 0.2466, 0.5, 0.208], ["Sb", "1a", 0, 0, 0], ["As", "1e", 0.5, 0.5, 0], ["I", "1f", 0, 0.5, 0.5], ["I", "1g", 0.5, 0, 0.5]], "relaxed_in": "r²SCAN+rVV10", "starting_structure": "a calculated one from the Alexandria database"}, "values": {"filled_shells": {"Sb 5s": {"electrons_per_atom": 1.7, "centre_eV": -7.71, "lower_mark_eV": -7.8, "upper_mark_eV": -7.4}, "Sb 5p": {"electrons_per_atom": 5.0, "centre_eV": -0.74, "lower_mark_eV": -1.5, "upper_mark_eV": -0.3}, "As 4s": {"electrons_per_atom": 1.8, "centre_eV": -9.01, "lower_mark_eV": -9.1, "upper_mark_eV": -8.9}, "As 4p": {"electrons_per_atom": 5.0, "centre_eV": -0.9, "lower_mark_eV": -1.5, "upper_mark_eV": -0.4}, "I 5p": {"electrons_per_atom": 5.7, "centre_eV": -4.05, "lower_mark_eV": -4.6, "upper_mark_eV": -3.5}}, "shares_within_0.3_eV_of_the_valence_band_top_percent": {"Sb 5p": 55, "Sr 4d": 30, "As 4p": 12, "I 5p": 1, "the rest": 2}, "shares_within_0.3_eV_of_the_conduction_band_bottom_percent": {"Sr 4d": 92, "I 5p": 1, "Sb 5p": 1, "As 4p": 1, "the rest": 6}, "shares_of_the_highest_filled_state_percent": {"Sb 5p": 67, "Sr 4d": 26, "I 5p": 3, "As 4p": 2, "the rest": 1}, "shares_of_the_lowest_empty_state_percent": {"Sr 4d": 94, "the rest": 5}}, "ground_state": {"method": "r²SCAN+rVV10", "program": "our DFT code", "energy_above_hull_meV_per_atom": 13, "magnetic_order": "none"}, "run_times": {"this_property": ["Our DFT code, r²SCAN+rVV10 single point with density of states, 2 runs (8 atoms, 96 k-points, 672-point k-mesh for the density of states): 40 to 48 s each on 16 vCPUs (Intel Xeon).", "Of these, the runs added for the analysis of the shells (methods run: r²SCAN+rVV10) used 11 vCPU-minutes.", "Of these, the runs added for the analysis of the band edges (methods run: r²SCAN+rVV10) used 13 vCPU-minutes.", "A calculation may also rest on runs that weren't added for it."]}}